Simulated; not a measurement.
{"formula": "Y4Ti3O12", "space_group": "P-1", "property": "band gap under pressure", "method": {"name": "r²SCAN, from cells of slightly less and more volume with the shape and atoms relaxed, at 0 K", "program": "dft", "known_error": "In our tests of r²SCAN on nine mostly stiff crystals without moments, the gap's dE/d ln V was on average 1.0 eV from the measured one and its dE/dP 7 meV per GPa, though a soft crystal's error per GPa can be many times that."}, "notes": ["The remaining notes are on the crystal's structure and ground state.", "In a wide-gap oxide of Ti, V, Nb, Ta, Mo or W, the gap in r²SCAN is typically 0 to 15% below the measured edge of absorption, by our tests."], "caution": "Some of these results are doubtful; see the notes after them.", "structure": {"cell": {"a": 6.171, "b": 6.386, "c": 12.791, "alpha": 99.35, "beta": 102.93, "gamma": 96.06}, "sites": [["Y", "2i", 0.1067, 0.1364, 0.4063], ["Y", "2i", 0.2251, 0.3956, 0.688], ["Y", "2i", 0.209, 0.402, 0.1808], ["Y", "2i", 0.3724, 0.709, 0.9569], ["Ti", "2i", 0.0625, 0.1518, 0.8946], ["Ti", "2i", 0.3286, 0.646, 0.443], ["Ti", "2i", 0.4981, 0.9738, 0.7155], ["O", "2i", 0.0242, 0.7765, 0.98], ["O", "2i", 0.0941, 0.4077, 0.8447], ["O", "2i", 0.0914, 0.432, 0.3403], ["O", "2i", 0.0922, 0.8064, 0.4581], ["O", "2i", 0.1742, 0.0315, 0.2148], ["O", "2i", 0.2166, 0.0507, 0.6998], ["O", "2i", 0.4136, 0.5376, 0.0901], ["O", "2i", 0.33, 0.4321, 0.5331], ["O", "2i", 0.3303, 0.0649, 0.9311], ["O", "2i", 0.4083, 0.7129, 0.3139], ["O", "2i", 0.4375, 0.7224, 0.7702], ["O", "2i", 0.4847, 0.1384, 0.419]], "relaxed_in": "r²SCAN", "starting_structure": "a guess, made by putting other elements into a known structure and scaling its cell"}, "values": {"gap_slope_with_pressure_meV_per_GPa": -5.0, "gap_slope_with_log_volume_eV": 0.68, "least_direct_gap_slope_with_log_volume_eV": 0.09, "hydrostatic_bulk_modulus_GPa": 138}, "ground_state": {"method": "r²SCAN", "program": "dft", "energy_above_hull_meV_per_atom": 57, "band_gap_eV": 3.26, "magnetic_order": "none"}, "notes_on_the_results": {"notes": ["With 2% less and more volume (steps of 0.02 in ln V), and the shape and atoms relaxed, the pressure changes by +2.86 and −2.66 GPa, which is a bulk modulus of 138 GPa. Each 1% of volume changes a by 0.34%, b by 0.25% and c by 0.43%, and the angles too.", "The r²SCAN gap changes by −11 meV when squeezed and by +16 meV when stretched, so dE/d ln V is 0.68 eV and dE/dP is −5.0 meV per GPa.", "The least direct gap changes by +2 meV when squeezed and by +5 meV when stretched, so its dE/d ln V is 0.09 eV and its dE/dP is −0.7 meV per GPa. The two sides differ, so that slope is rough.", "A slope of under 1 eV in the volume is within the method's error, so even its sign is unsure.", "The remaining notes are on the crystal's structure and ground state.", "The crystal's relaxation moved far from the starting structure."]}, "run_times": {"this_property": ["r²SCAN relaxation in a fixed cell, 11 runs (38 atoms, 108 k-points): from 63 s (4 steps) to 2.5 min (7 steps) on 16 vCPUs (AMD EPYC), summing to 19 min.", "r²SCAN single point with band energies, 3 runs (38 atoms, 24 k-points): from 25 s (bands at 60 k-points) to 38 s (bands at 56 k-points) on 16 vCPUs (AMD EPYC), summing to 89 s.", "Together these used 5.5 vCPU-hours."]}}